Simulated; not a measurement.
{"formula": "Mg2Ag5In5", "space_group": "Pmmm", "property": "electric field gradients and quadrupole couplings", "method": {"name": "r²SCAN", "program": "dft", "known_error": "In our tests on 74 crystals, 83 quadrupole couplings of various elements lay typically 10% from the measured ones, and within 25% four times in five, though small ones can be far off."}, "notes": ["The gradients are for atoms at rest. Vzz is the tensor's principal value of largest size. A coupling is the size of eQVzz/h, for the isotope's tabulated quadrupole moment Q (Stone, IAEA, INDC(NDS)-0833, 2021). A site's number counts its element's sites in the structure's order.", "Spin–orbit coupling is left out, which can move the gradients at and beside In. In our tests it moved some heavy elements' by next to nothing, and Bi's in Bi₂Se₃ by over half."], "caution": "Some of these results are doubtful; see the notes after them.", "values": {"sites": {"Mg1": {"Vzz_1e21_V_per_m2": -1.77, "asymmetry": 0.08, "isotope": "25Mg", "quadrupole_coupling_size_MHz": 8.52, "highest_NQR_line_MHz": 2.55}, "Mg2": {"Vzz_1e21_V_per_m2": -1.37, "asymmetry": 0.15, "isotope": "25Mg", "quadrupole_coupling_size_MHz": 6.6, "highest_NQR_line_MHz": 1.97}, "Ag1": {"Vzz_1e21_V_per_m2": 3.47, "asymmetry": 0.49}, "Ag2": {"Vzz_1e21_V_per_m2": -3.79, "asymmetry": 0.25}, "Ag3": {"Vzz_1e21_V_per_m2": -3.19, "asymmetry": 0.07}, "In1": {"Vzz_1e21_V_per_m2": 4.94, "asymmetry": 0.52, "Vzz_axis": "along b", "isotope": "115In", "quadrupole_coupling_size_MHz": 92.2, "highest_NQR_line_MHz": 15.0}, "In2": {"Vzz_1e21_V_per_m2": 9.77, "asymmetry": 0.15, "Vzz_axis": "at 83° to its shortest bond (to Ag)", "isotope": "115In", "quadrupole_coupling_size_MHz": 182, "highest_NQR_line_MHz": 30.3}}}, "structure": {"cell": {"a": 4.648, "b": 6.225, "c": 9.401}, "sites": [["Mg", "1a", 0, 0, 0], ["Mg", "1g", 0, 0.5, 0.5], ["Ag", "1d", 0.5, 0, 0.5], ["Ag", "2q", 0, 0, 0.312], ["Ag", "2r", 0, 0.5, 0.184], ["In", "1f", 0.5, 0.5, 0], ["In", "4v", 0.5, 0.2557, 0.2666]], "relaxed_in": "r²SCAN", "starting_structure": "a guess, made by putting other elements into a known structure and scaling its cell"}, "ground_state": {"method": "r²SCAN", "program": "dft", "energy_above_hull_meV_per_atom": 206, "magnetic_order": "none"}, "notes_on_the_results": {"notes": ["At In1, a coarser mesh of k-points changes the gradient by 11%.", "At In2, a coarser mesh of k-points changes the gradient by 6%.", "By Löwdin's projections, In1's p orbital along the axis of Vzz holds 0.84 electrons, and the two across it 0.86 each on average; In2's p orbital along the axis of Vzz holds 0.81 electrons, and the two across it 0.91 each on average. These counts move charge from anions to cations, so they compare only between sites with like neighbours, and to about 0.03 electron. In our tests an imbalance of under 0.2 electron followed the gradient poorly.", "At Mg1, Mg2, Ag1, Ag2 and Ag3, a coarser mesh of k-points may change the gradient by up to a quarter, or by 0.04 × 10²¹ V/m² where it is small."]}, "run_times": {"this_property": ["r²SCAN single point with electric field gradients (12 atoms, 700 k-points): 19 s on 16 vCPUs (AMD EPYC).", "r²SCAN single point with electric field gradients (12 atoms, 320 k-points): 33 s on 4 vCPUs (AMD EPYC).", "r²SCAN single point (12 atoms, 336 k-points): 16 s on 16 vCPUs (AMD EPYC).", "Together these used 12 vCPU-minutes."]}}